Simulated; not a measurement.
{"formula": "CsSrHoCl6", "space_group": "P312", "property": "band gap", "method": {"name": "HSE06, without phonons or spin–orbit coupling", "program": "our DFT code"}, "notes": ["Real 4f levels can lie within the gap, and absorb light below it.", "Coordinates of k are in the reciprocal axes of the conventional cell.", "The remaining notes are on the crystal's structure and ground state.", "Ho is calculated as trivalent, with its 4f electrons held in the core, so their moment and levels are left out. Its PAW file is pslibrary's, regenerated with an added f projector that was set by agreement with VASP."], "structure": {"cell": {"a": 7.308, "c": 7.082}, "sites": [["Cs", "1a", 0, 0, 0], ["Sr", "1d", "1/3", "2/3", 0.5], ["Ho", "1f", "2/3", "1/3", 0.5], ["Cl", "6l", 0.3931, 0.0258, 0.7163]], "relaxed_in": "r²SCAN+rVV10", "starting_structure": "a calculated one from the Alexandria database"}, "values": {"band_gap_eV": 7.01, "gap_type": "direct", "valence_top_at": "Γ", "conduction_bottom_at": "Γ", "least_direct_gap_eV": 7.01}, "ground_state": {"method": "r²SCAN+rVV10", "program": "our DFT code", "energy_above_hull_meV_per_atom": 63, "band_gap_eV": 6.15, "magnetic_order_without_4f_moments": "none"}, "notes_on_the_results": {"notes": ["The valence bands are as high at a point near k = (0.33, 0.33, 0.12), to within 0.01 eV."], "on_the_method": {"known_error": "In our tests on 19 halides to which it gave over 6 eV, HSE06 was 2 eV narrower than the measured gap on average."}}, "run_times": {"this_property": ["Our DFT code, HSE06 single point with band energies (9 atoms, 3×3×3 k-mesh, bands at 5 k-points): 74 s on 16 vCPUs (Intel Xeon)."]}}